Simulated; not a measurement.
{"formula": "C5H8N2O2", "space_group": "Pnma", "property": "refractive index and optical absorption", "method": {"name": "r²SCAN+rVV10 by independent particles, moved to HSE06's gap, without excitons, local fields, phonons or spin–orbit coupling", "program": "dft", "known_error": "In our tests on three crystals of molecules or rare-gas atoms the refractive index was 6 to 9% too high, partly because their relaxed cells are denser than the measured ones."}, "notes": ["Local fields, which are strong in a molecule or a molecular ion, would lower the index most along its bonds, and can halve the birefringence, though they hardly changed a carbonate's.", "The onsets rest on HSE06's gap, which is too narrow in such crystals, and leave out excitons, which lower a real edge and so take back much of that error, or reverse it. In our two tests, that gap lay 0.3 and 0.4 eV above the measured edge of absorption.", "Coordinates of k are in the reciprocal axes of the conventional cell.", "The remaining notes are on the crystal's structure and ground state.", "In a crystal of molecules, the gap in r²SCAN+rVV10 was typically 35 to 45% narrower than by G₀W₀ in our tests."], "structure": {"cell": {"a": 6.287, "b": 6.033, "c": 15.403}, "sites": [["C", "4c", 0.0526, 0.25, 0.173], ["C", "4c", 0.0975, 0.25, 0.4873], ["C", "4c", 0.2051, 0.25, 0.4107], ["C", "4c", 0.2158, 0.25, 0.5666], ["C", "4c", 0.4311, 0.25, 0.4101], ["H", "4c", 0.0278, 0.25, 0.8882], ["H", "4c", 0.1212, 0.25, 0.3493], ["H", "4c", 0.2196, 0.25, 0.7502], ["H", "4c", 0.2231, 0.25, 0.1606], ["H", "4c", 0.3729, 0.25, 0.832], ["H", "4c", 0.4251, 0.25, 0.0092], ["H", "8d", 0.0115, 0.1032, 0.2112], ["O", "4c", 0.1366, 0.25, 0.6415], ["O", "4c", 0.2234, 0.25, 0.8136], ["N", "4c", 0.04, 0.25, 0.0173], ["N", "4c", 0.4311, 0.25, 0.557]], "relaxed_in": "r²SCAN+rVV10", "starting_structure": "a measured one from the Crystallography Open Database"}, "values": {"refractive_index_at_long_wavelengths": 1.72, "electronic_permittivity": 2.95, "refractive_index_at_589_nm": 1.76, "refractive_index_at_589_nm_by_polarisation": {"along a": 1.84, "along b": 1.5, "along c": 1.91}, "birefringence_at_long_wavelengths": 0.375, "birefringence_at_589_nm": 0.411, "abbe_number": 21, "onset_of_direct_absorption_at_1_per_μm_eV": 3.82, "onset_above_band_gap_eV": 0.03, "onset_of_direct_absorption_at_10_per_μm_eV": 3.84, "direct_absorption_at_589_nm_per_μm": 0, "efficiency_of_an_ideal_solar_cell_0.5_μm_thick_by_direct_absorption_percent": 0.2}, "ground_state": {"method": "r²SCAN+rVV10", "program": "dft", "energy_above_hull_meV_per_atom": 191, "magnetic_order": "none"}, "notes_on_the_results": {"notes": ["Every transition is moved up by 0.87 eV, which makes the least direct gap 3.82 eV, as in HSE06. The band gap in HSE06 is 3.79 eV, and without phonons nothing is absorbed between the two.", "The transition across r²SCAN+rVV10's least direct gap, at a point near k = (0.4, 0, 0), is weak: its Kane energy 2|p|²/m is 0.65 eV, as a mean over polarisations (1.9 along a, 0.00 along b and 0.00 along c). Several states lie at each end, and the Kane energy is summed over those at one end. The first transition at that point whose mean Kane energy is 1 eV or more lies 1.56 eV higher. But absorption is strong just above that gap, so the transition across the least direct gap doesn't describe the edge.", "Some polarisation reaches 1 per μm at 3.82 eV, and at 4.38 eV all of them do, a spread of 0.56 eV. By axis, it is first reached at 3.82 eV along a, 3.93 eV along b and 4.38 eV along c.", "Up to 11 eV, the mean ε₂, smoothed by 0.1 eV, has 6 peaks, of which the lowest in energy and the most prominent are 1.2 at 4.0 eV, 1.8 at 4.5 eV, 3.6 at 6.0 eV and 1.7 at 7.6 eV.", "The remaining notes are on the crystal's structure and ground state.", "Its volume ends 6% smaller than in the measured structure from which it began. The calculation leaves out thermal and zero-point expansion."]}, "run_times": {"this_property": ["HSE06 single point with band energies (68 atoms, 18 k-points, bands at 10 k-points): 31 s on 32 vCPUs (Intel Xeon).", "r²SCAN+rVV10 single point with independent-particle optics (68 atoms, 32 k-points, 16-point k-mesh for the optics, 251 bands, k·p interpolation between the k-points): 38 s on 16 vCPUs (AMD EPYC).", "r²SCAN+rVV10 single point with independent-particle optics (68 atoms, 32 k-points, 1 k-point for the optics, 92 empty bands): 23 s on 16 vCPUs (Intel Xeon).", "Together these used 33 vCPU-minutes."]}}